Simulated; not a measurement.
{"formula": "VPd6Ag", "space_group": "P4/mmm", "property": "orbital make-up of the electronic states", "method": {"name": "r²SCAN, with Löwdin's projections of the states", "program": "our DFT code", "known_error": "In our tests on 61 crystals, our DFT code and VASP agreed within 0.05 eV on a centre and 1 point on a share nine times in ten, but another choice of orbitals often changes a share by 10 to 60% of itself, and typically moves a centre by 0.1 eV, or by 0.3 for an early metal's d and 0.7 for a metal's p."}, "notes": ["Our DFT code projects the states on free atoms' orbitals, made orthogonal by Löwdin's method, and our own script averages over energy, so counts and shares are approximate.", "A shell's centre is the mean energy of the middle 80% of its filled states, over all its element's atoms, and its marks are the means around their 10% and 90% points. Its count includes its share of the bonds, so a formally empty shell has one too.", "Energies are from the Fermi level, and states are counted down to −12 eV, or −17 for V 3d. A shell may have gaps between its marks, so its centre is a mean and needn't be a level. Weight in a distant band can pull a mark far out, and the centre too.", "Densities of states are of both spins, and are converged to about 5%, except beside narrow peaks and in dips. Those at the Fermi level are averaged over about 0.1 eV, so beside a steep edge they take in its tail.", "The rest of the states lies in shells that aren't named, such as most elements' outer s, or in no orbital, as between the atoms. Most metals' empty p shells aren't projected on, so their neighbours' counts and shares take in part of that weight.", "The remaining notes are on the crystal's structure and ground state.", "r²SCAN can give a metal moments that are too large, or that the real one lacks, and can choose the wrong order."], "structure": {"cell": {"a": 3.903, "c": 7.853}, "sites": [["V", "1a", 0, 0, 0], ["Pd", "1c", 0.5, 0.5, 0], ["Pd", "1d", 0.5, 0.5, 0.5], ["Pd", "4i", 0, 0.5, 0.2381], ["Ag", "1b", 0, 0, 0.5]], "relaxed_in": "r²SCAN", "starting_structure": "a calculated one from the Alexandria database"}, "values": {"filled_shells": {"V 3d": {"electrons_per_atom": 3.6, "centre_eV": -2.08, "lower_mark_eV": -4.6, "upper_mark_eV": -0.2}, "Pd 4d": {"electrons_per_atom": 9.3, "centre_eV": -2.7, "lower_mark_eV": -4.8, "upper_mark_eV": -0.7}, "Ag 4d": {"electrons_per_atom": 9.8, "centre_eV": -4.24, "lower_mark_eV": -5.3, "upper_mark_eV": -1.9}}, "states_at_the_fermi_level_per_eV_per_atom": 0.94, "mean_states_per_eV_per_atom_in_ranges_from_the_fermi_level": {"−1.5 to 0 eV": 1.41, "−0.3 to 0 eV": 1.33, "0 to 0.3 eV": 0.65, "0 to 1.5 eV": 0.59}, "shares_at_the_fermi_level_percent": {"Pd 4d": 71, "V 3d": 17, "Ag 4d": 2, "the rest": 9}, "states_at_the_fermi_level_per_eV_per_atom_of_its_element": {"V 3d": 1.31, "Pd 4d": 0.9, "Ag 4d": 0.13}}, "ground_state": {"method": "r²SCAN", "program": "our DFT code", "energy_above_hull_meV_per_atom": 7, "magnetic_order": "antiferromagnetic"}, "notes_on_the_results": {"notes": ["Within 1.5 eV of the Fermi level the density of states, per eV and atom and averaged over about 0.1 eV, is highest (2.05) at −1.45 eV. Within 1.5 eV of the Fermi level it is lowest (0.45) at +0.95 eV."]}, "run_times": {"this_property": ["Our DFT code, r²SCAN single point with density of states (16 atoms, 245 k-points, 1,296-point k-mesh for the density of states, spin-polarised): 85 s on 16 vCPUs (AMD EPYC)."]}}